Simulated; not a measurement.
{"title": "ClF₃ breaking its Cl–F bond, on bare Ti(0001)", "sort": "an etchant's dissociation", "process": "chemical etching, by neutral molecules or atoms in a vacuum, with no ions, light or solvent", "equation": "the surface + ClF₃(g) → Cl (on 3 Ti) + 3 F (each on 3 Ti)", "notation": "A star marks an atom that is bound to the rest of the solid, a dot a dangling bond, and (g) one molecule or atom in the gas.", "surface": "bare Ti(0001).", "molecules": ["ClF₃, chlorine trifluoride"], "series": [{"series": "A molecule breaks one of its bonds on a bare surface (the surface: bare Ti(0001))", "what_changes": "the etchant", "here": "ClF₃"}, {"series": "A molecule breaks one of its bonds on a bare surface (the etchant: ClF₃)", "what_changes": "the surface and its site", "here": "bare Ti(0001)"}], "method": {"slab": "The slab was cut from the bulk crystal, with 4 atomic layers. The lowest 2 are held at the bulk's places. For this record DFT relaxed all but the 32 held atoms of the slab's 64 (Ti₆₄), in a periodic cell of 11.71 by 11.71 Å at 120° (1.19 nm²) that is 25 Å high.", "dft": "Plane-wave PAW DFT, with a cutoff of 570 eV (around which the plane waves fade out), a 3×3 mesh of k-points centred on Γ, Gaussian smearing of 0.2 eV and a dipole correction. Each gas is one molecule in a box, at the same cutoff. Structures were converged on r²SCAN+rVV10's own forces, to 0.03 eV/Å unless a doubt says otherwise, by our optimiser, in which a learned potential only chooses the next point. Each energy is then a single point with a search for lower electronic states, magnetic ones included. That search keeps the metal's magnetic order.", "search": "Paths were searched with the potential PET-MAD (PET-MAD-S 1.6, learned from r²SCAN without spin), with D3(BJ) added. From 4 choices of reacting atoms it relaxed 80 poses with the bonds half made, tried to climb from 0 of them to saddles, and drove the bonds from 10 other starts, and found 10 paths, repeats included. The choices were of these sorts: with only F drawn to Ti; with F drawn to Ti and Cl to Ti. One of the lowest paths was then tried in DFT. A lower path, or another reaction altogether, may exist. Any barrier between the gas and the path's start wasn't searched for in DFT. Beside those counts, a second search from 20 new starts, with another learned potential, offered DFT no further path. The lowest product was sought from poses of the whole gas, and then by 777 relaxations in another learned potential, with the fragments set down at random sites or as in like cases' products. DFT relaxed 1 of the forms that those searches gave. The times that are listed leave out those searches' runs on the potentials.", "zero_point_terms": "They are harmonic, from the vibrations of 5 atoms at and around the reacting bonds, with all the others held.", "warnings": "The optimiser's points go through the program's interface for dynamics, which can warn of a trajectory's energy whenever the search jumps to an unrelated structure. A real change of electronic state at a given structure shows against its single point, and is then listed as a doubt."}, "known_errors": ["This sort of step hasn't been checked against measurements. Where 17 saddles from the same search were set against experiments, mostly for small molecules on silicon and metals, r²SCAN+rVV10's energy from the gas was off by 0.38 eV on average (70% of their mean size), and too low in 16. In a related check of 14 measured bonds of H, O, Cl and I atoms to metals, r²SCAN+rVV10 overbound by a mean 12% (28% in the four with a halogen), where RPBE erred by 5%.", "In a random 44 steps with a whole barrier, a harder search from another seed moved that by a mean 0.04 eV (3%), and lowered no highest saddle by over 0.05 eV, but in two it found only a barrier 0.3 or 0.5 eV (5 or 48%) higher. Of eight with a partial or stray path, it lowered one by 1.05 eV (75% of those barriers' mean). Of 11 with no barrier, it gave a saddle in one. ", "Energies are electronic ones, extrapolated to no smearing, with no zero-point, thermal or entropy terms and no spin–orbit coupling. They hold for this slab and coverage, and the slab's size wasn't varied for this case."], "doubts": ["Some of these results are doubtful; see the notes after them."], "reacting_bonds": {"mechanism_searched": "One Cl–F bond parts. The halves were drawn towards open atoms of the surface, but are free to end anywhere, or to part further.", "site_and_mechanism": "with only F drawn to Ti", "bonds_to_break": ["F66–Cl65"], "pairs_that_the_search_drew_together": ["Ti49–F66"]}, "outcome": "No barrier was found along this path. DFT followed it downhill to the reacted state. It starts 1.93 eV below the reactants apart, with the gas's nearest atom 1.9 Å from one of the surface's. The lowest product found with the same fragments as the path's end is another form of Cl (on 3 Ti) + 3 F (each on 3 Ti). A separate search gave no usable product with just one of the gas's bonds parted.", "values": [{"quantity": "barrier from the path's start to its end", "definition": "No saddle was found, in r²SCAN+rVV10. The other methods didn't test that.", "eV": {"r²SCAN+rVV10": 0.0}}, {"quantity": "reaction energy", "definition": "The energy of the path's end less that of the reactants apart. It's negative where the step releases energy. The product is the minimum in which this path ends, and may not be the lowest.", "eV": {"r²SCAN+rVV10": -18.39, "rev-vdW-DF2": -17.53, "RPBE": -16.04}, "zero_point_term_to_add_eV": {"r²SCAN+rVV10": 0.01}}, {"quantity": "reaction energy to the lowest product found", "definition": "The energy of splitting into the same fragments, to the lowest product of a separate search over sites and conformers, which a learned potential proposed and DFT relaxed. No path to that product was calculated. This case's series take this value. In it Cl65 is bonded to Ti64, Ti52 and Ti63; F66 is bonded to Ti54, Ti53 and Ti58; F67 is bonded to Ti50, Ti61 and Ti62; F68 is bonded to Ti59, Ti58 and Ti63.", "eV": {"r²SCAN+rVV10": -18.81, "rev-vdW-DF2": -18.15, "RPBE": -16.52}}], "notes": ["rev-vdW-DF2's values are less sure, since the program warned of the surface before the step and the path's end (unconfirmed state).", "In rev-vdW-DF2 the atoms' moments differ much from r²SCAN+rVV10's in the surface before the step and the path's end.", "In RPBE the atoms' moments differ much from r²SCAN+rVV10's in the surface before the step and the path's end."], "states": {"about": "All of these are r²SCAN+rVV10's, unless a key names another method. An atom's number is its place in the cell, and a bonded neighbour is any atom within about 1.3 times the sum of the covalent radii, which at a saddle can be a mere contact. Energies count from the surface before the step, with any arriving gas far away. Bader's charges are left out where their basins were doubtful, and on a slab with covalent bonds between like atoms, where their signs can mislead. Löwdin's are on another scale, and are too positive by the electrons that their orbitals miss, as their mean shows. Atoms' moments are Hirshfeld's. Where a molecule has no bound empty level, its LUMO is a state of its box. A d band's centre is taken from 10 eV below the Fermi level to 5 eV above. The dipole is the whole cell's, and is positive where its positive end is on top.", "in_order": [{"state": "the surface before the step", "is": "a minimum", "bonded_neighbours_Å": {"Ti49": "9 Ti at 2.77 to 2.93"}, "loewdin_charges_e": {"Ti49": 0.2, "mean of all atoms": 0.18}, "moments_muB": {"cell": 0.58, "Ti49": -1.5}, "work_function_eV": 4.06, "d_band_centres_from_the_fermi_level_eV": {"Ti49": 1.01}, "cell's_moment_by_method_muB": {"r²SCAN+rVV10": 0.6, "rev-vdW-DF2": 13.9, "RPBE": 1.9}, "dipole_e_Å": 0.01}, {"state": "the arriving gas", "is": "a molecule of ClF₃", "lengths_Å": {"F66–Cl65": 1.71}, "bonded_neighbours_Å": {"Cl65": "F67 1.61, F66 1.71, F68 1.71", "F66": "Cl65 1.71"}, "bader_charges_e": {"Cl65": 1.31, "F66": -0.47}, "loewdin_charges_e": {"Cl65": 1.3, "F66": -0.4, "mean of all atoms": 0.07}, "homo_lumo_gap_eV": {"r²SCAN+rVV10": 3.45}}, {"state": "the path's start", "is": "no minimum, but the point from which DFT's free relaxation began, as the potential's search placed it", "energy_eV": -1.93, "lengths_Å": {"F66–Cl65": 2.17, "Ti49–F66": 1.92}, "other_bonds_since_the_reactants": "Ti33–Ti49, Ti36–Ti49, Ti37–Ti49 and Cl65–F67 parted"}, {"state": "the path's end", "is": "a minimum", "energy_eV": -18.39, "lengths_Å": {"F66–Cl65": 4.3, "Ti49–F66": 2.06}, "bonded_neighbours_Å": {"Ti49": "F66 2.06, 9 Ti at 2.78 to 3.12", "Cl65": "Ti64 2.50, Ti52 2.50, Ti63 2.53", "F66": "Ti49 2.06, Ti61 2.12, Ti50 2.12"}, "loewdin_charges_e": {"Ti49": 0.35, "Cl65": -0.34, "F66": -0.51, "mean of all atoms": 0.16}, "moments_muB": {"cell": 5.21, "Ti49": -0.97, "Cl65": -0.1, "F66": -0.06}, "work_function_eV": 4.03, "dipole_e_Å": 0.03, "other_bonds_since_the_reactants": "Ti50–F66, Ti52–Cl65, Ti58–F68, Ti59–F68, Ti60–F67, Ti61–F66, Ti61–F67, Ti63–Cl65 and 3 more formed, and Cl65–F67 and Cl65–F68 parted"}]}, "structures": {"about": "Positions in Å of the reacting groups and the atoms that hold them, with the vacuum along +z. The minima and saddles are r²SCAN+rVV10's. The slab is periodic in its plane, so two bonded atoms may be printed a cell apart.", "the path's start": "Ti49 1.51 0.97 14.41; Ti50 0.05 3.37 13.01; Ti52 2.92 -1.59 13.03; Ti58 -0.01 -6.75 13.02; Ti59 -1.46 -4.20 12.96; Ti60 -2.92 -1.67 13.01; Ti61 -1.40 0.86 13.01; Ti63 1.47 -4.18 13.03; Ti64 0.03 -1.59 13.04; Cl65 1.17 -0.81 17.20; F66 1.48 1.15 16.31; F67 0.94 0.31 19.03; F68 1.06 -2.26 17.90", "the path's end": "Ti49 1.47 0.97 12.98; Ti50 -0.05 3.34 13.07; Ti52 2.95 -1.66 12.97; Ti58 0.00 -6.77 13.00; Ti59 -1.47 -4.26 12.94; Ti60 -2.89 -1.64 13.04; Ti61 -1.50 0.86 13.01; Ti63 1.47 -4.25 13.07; Ti64 -0.10 -1.72 12.99; Cl65 1.45 -2.42 14.82; F66 0.02 1.60 14.29; F67 -1.42 -0.78 14.31; F68 -0.07 -5.09 14.22"}, "notes_on_the_results": {"doubts": ["This slab's lowest state is magnetic in r²SCAN+rVV10, and more weakly so in RPBE, which wasn't checked against a measurement.", "The program warned of the lowest product in rev-vdW-DF2 (unconfirmed state).", "By the path's end, Cl65–F67 and Cl65–F68 parted too. The search didn't ask for that, and the energies include it."]}, "run_times": ["search for the step's paths with the learned potential PET-MAD and D3(BJ) (68 atoms): 398 s on 16 vCPUs (AMD EPYC).", "starts for a second search with the learned potential PET-MAD and D3(BJ) (68 atoms): 216 s on 8 vCPUs (AMD EPYC).", "searches for saddles and their ends with a learned potential, and not DFT (68 atoms): 4 s on one shared H100.", "r²SCAN+rVV10 relaxation, with the learned potential PET-MAD choosing the steps, 2 runs (64 to 68 atoms): 380 to 654 s each on 32 vCPUs (Intel Xeon, Intel Xeon 6975P-C).", "r²SCAN+rVV10 single point, with a search for lower electronic states, 4 runs (64 to 68 atoms): 293 to 780 s each on 32 vCPUs (AMD EPYC, AMD EPYC 9755, Intel Xeon 6975P-C).", "r²SCAN+rVV10 relaxation of a molecule in the DFT code, with the learned potential PET-MAD choosing the steps (4 atoms): 16 s on 8 vCPUs (AMD EPYC).", "r²SCAN+rVV10 single point of a molecule in the DFT code, with a search for lower electronic states (4 atoms): 16 s on 8 vCPUs (AMD EPYC).", "r²SCAN+rVV10 search for saddles and their ends in the DFT code, with the learned potential PET-MAD choosing the steps (68 atoms): 7,804 s on 32 vCPUs (Intel Xeon).", "rev-vdW-DF2 single point, with a search for lower electronic states, 3 runs (64 to 68 atoms): 583 to 1,079 s each on 32 vCPUs (AMD EPYC, Intel Xeon, Intel Xeon 6975P-C).", "RPBE single point, with a search for lower electronic states, 3 runs (64 to 68 atoms): 334 to 1,371 s each on 32 vCPUs (AMD EPYC 9755, Intel Xeon).", "rev-vdW-DF2 single point of a molecule in the DFT code, with a search for lower electronic states (4 atoms): 15 s on 8 vCPUs (AMD EPYC).", "RPBE single point of a molecule in the DFT code, with a search for lower electronic states (4 atoms): 6 s on 8 vCPUs (AMD EPYC).", "r²SCAN+rVV10 force constants by finite differences in the DFT code, 2 runs (64 to 68 atoms): 760 to 3,697 s each on 32 vCPUs (AMD EPYC, Intel Xeon).", "r²SCAN+rVV10 force constants by finite differences in the DFT code (4 atoms): 137 s on 8 vCPUs (Intel Xeon)."]}